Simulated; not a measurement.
{"formula": "YScIn2O6", "space_group": "R3", "property": "large polarons", "method": {"name": "r²SCAN, by Fröhlich's model and Feynman's solution of it, from the band masses, the Born charges and the vibrations at Γ", "program": "dft", "known_error": "In our tests on six simple semiconductors and halides, the electrons' coupling lay within 20% of the value that follows from measurements in five (listed by Devreese, arXiv:cond-mat/0004497) and was half of it in CuCl (whose measured phonon we took from memory), and holes, edges of d or f bands and compounds of Pb, Bi or Po weren't tested."}, "notes": ["Spin–orbit coupling is left out. Where an edge is made of the levels of In, other than s levels, it can change that carrier's mass severalfold, and the other values change with the mass.", "Masses are in electron masses, at the polar phonons' energy from each band edge, and α is the Fröhlich coupling. The model leaves out short-range forces, which can trap a carrier whatever its α.", "Here k is in the reciprocal vectors of the cell that is given.", "The remaining notes are on the crystal's structure and ground state.", "The gap in r²SCAN is typically 20 to 30% too narrow, by our tests."], "values": {"electron_frohlich_coupling": 1.45, "electron_polaron_binding_meV": 109, "electron_polaron_mass_m_e": 0.53, "hole_frohlich_coupling": null, "hole_polaron_binding_meV": null, "hole_polaron_mass_m_e": null, "mean_longitudinal_polar_phonon_meV": 74}, "structure": {"cell": {"a": 5.528, "c": 14.673}, "sites": [["Y", "3a", 0, 0, 0], ["Sc", "3a", 0, 0, 0.493], ["In", "3a", 0, 0, 0.281], ["In", "3a", 0, 0, 0.7845], ["O", "9b", 0.0136, 0.7191, 0.391], ["O", "9b", 0.0309, 0.3575, 0.5541]], "relaxed_in": "r²SCAN", "starting_structure": "a calculated one from the Alexandria database"}, "ground_state": {"method": "r²SCAN", "program": "dft", "energy_above_hull_meV_per_atom": 58, "magnetic_order": "none"}, "notes_on_the_results": {"notes": ["ε∞ is 4.23 and ε₀ is 14.5, and 1/ε∞ − 1/ε₀, as a mean over directions, is 0.168. The longitudinal polar modes that screen most lie between 58 and 79 meV.", "Electrons, at Γ: the conductivity mass is 0.41, and α uses ⟨√m⟩² = 0.40. Summed over the polar modes, α is 1.45, and with a mean phonon of 74 meV the length √(ħ/2mω) is 11.4 Å. The polaron is bound by 109 meV, and its mass is 0.53.", "Holes, at a point near k = (0.33, 0.31, 0.11): the conductivity mass is 3.5, and α uses ⟨√m⟩² = 4.0. Summed over the polar modes, α is 4.57, and with a mean phonon of 74 meV the length √(ħ/2mω) is 3.6 Å. The polaron is bound by 361 meV, and its mass is 17. With the band's anisotropy, the coupling adds to the polaron's mass, to first order, as α = 6.41 would in a round band. By direction and band, the masses run from about 1.1 to 35 or more, so one mass stands for them only roughly. The polaron's mass is unsure, since at so strong a coupling it rises steeply with any error in α, and the carrier may trap itself. Another valley at a point near k = (0, 0, 0.2), 0.05 eV further from the gap, is left out. None of these numbers for the holes counts as a value, since in some directions their band turns back short of the energy at which its mass is fitted, so that the fitted masses jump from one direction to the next.", "Each band within 0.12 eV of an edge is calculated out to 0.4 Å⁻¹ from it, and interpolated smoothly between the calculated directions. The conductivity mass is from the carriers' mean squared speed in those bands, by Boltzmann's weights. Their kT is set to two fifths of the phonons' energy, so that a parabolic band's current would be carried at that energy.", "For the coupling and the range of masses, a band is taken as a parabola in each direction, which understates α and the polaron's mass where it flattens further out. Where it doesn't reach the phonons' energy, the parabola is fitted where it comes nearest to that, and is rough. In the coupling, a split-off band counts by its Boltzmann factor at 300 K, or is left out if it's over 0.04 eV away and flat in some direction. A polaron's mass is the conductivity mass times the factor that Feynman's whole solution gives for the ellipsoid that best fits its band."]}, "run_times": {"this_property": ["r²SCAN DFPT Γ-point phonons, permittivity and Born charges with their ground state (10 atoms, 4×4×4 k-mesh, further k-points of its own for the field's response): 22 s on 16 vCPUs (AMD EPYC).", "r²SCAN single point with band energies, 5 runs (10 atoms, 4×4×4 k-mesh): from 6 s (bands at 1 k-point) to 28 s (bands at 77 k-points) on 4 vCPUs (Intel Xeon), summing to 57 s.", "r²SCAN single point with band energies (10 atoms, 4×4×4 k-mesh, bands at 393 k-points): 13 s on 16 vCPUs (Intel Xeon).", "Together these used 13 vCPU-minutes."]}}